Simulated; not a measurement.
{"material": "amorphous SiO₂/largely crystalline HfO₂ with an oxide layer of 75% Pr and 25% Sr", "family": "dipole layers between amorphous silica and largely crystalline hafnia", "design": {"dopant": "Sr", "codopant": "Pr", "share": 75}, "added_cations_1e14_per_cm2": {"Pr": 5.44, "Sr": 1.81}, "method": "Learned potentials made this structure. NEP89 quenched the two films, and PET-MAD relaxed them, and then, with every mass set to 25 u, melted the middle of the stack at 5000 K, held it at 3200 K for 4.5 ps, cooled it to 1400 K in 9 ps and then to 100 K, and relaxed it. r²SCAN in our DFT code at 500 eV (PAW, Γ point, dipole correction) then relaxed it for up to 12 steps, towards 0.12 eV/Å. Atoms tagged 0 stayed where the potentials put them, and those tagged 2 moved as one body. The undoped stacks' and crystalline oxides' values were calculated beforehand in our DFT code, with the same PAW files. A threshold shift is the vacuum step of a blank, which is the same stack with a layer of HfO₂, less this stack's. The learned potential is poor for open 4f shells, so it melted La in place of Pr, and only the DFT relaxation tells the two apart. There Pr is trivalent, with its 4f electrons held in the core, so their levels are left out of the gap.", "check_against_measurements": "This method missed its check: for six elements, differences between mean shifts were 0.32 V off, where 0.25 was allowed and predicting no change gives 0.44. That supports a large change's direction, and not its size. The other quantities are unchecked. No measured shift was compared for Pr. Measured with Sr alone, in other stacks: the most negative of five caps of unknown dose (Kirsch et al., Applied Physics Letters, 2008), whose shifts were 0.25 to 0.6 V in size (Sivasubramani et al., VLSI Symposium 2007).", "limits": "There is no silicon channel, gate metal or fixed charge, and the layer was put at the interface by hand. The potentials have no explicit long-range electrostatics. PET-MAD's energies favour large dipoles more than r²SCAN's do, so it probably exaggerates differences between layers. The slab's free faces can set its gap. The melt's height is fixed by an assumed volume for each oxide, which the added thickness mostly repeats.", "note": "This is one small glass. Its step scatters from glass to glass by 0.6 to 1.2 V, depending on the layer, so only the mean of many is a prediction. A state's shares are as our DFT code divides it among the atoms, and another division would give other shares.", "caution": "Some of these results are doubtful; see the notes after them.", "zero_of_the_shifts": "The blank only adds HfO₂ to HfO₂, which should shift nothing, yet its vacuum step lies 0.26 ± 0.05 V from that of the stack with no layer, for an unknown cause. So the zero of these shifts is unsure by about that much, and those from the blank were mostly more negative than the measured ones.", "threshold_shift_of_all_cells_V": {"mean": -0.801, "standard_error": 0.067, "cells": 128, "mean_from_the_stack_with_no_layer": -0.536}, "r2SCAN": {"vacuum_step_hafnia_less_silica_eV": -0.931, "slab_gap_eV": 4.524, "highest_filled_state_shares": {"Si": 0.02, "O": 0.96, "Hf": 0.01, "Sr": 0.0, "Pr": 0.01}, "lowest_empty_state_shares": {"Si": 0.02, "O": 0.46, "Hf": 0.43, "Sr": 0.02, "Pr": 0.06}, "threshold_shift_V": -1.374, "largest_force_left_eV_per_angstrom": 0.073, "dopants": {"Pr": {"effective_coordination_number": 5.09, "oxygen_bond_angstrom": 2.387, "share_of_its_oxygens_on_Si": 0.77, "share_of_its_oxygens_on_Hf": 0.4}, "Sr": {"effective_coordination_number": 4.82, "oxygen_bond_angstrom": 2.587, "share_of_its_oxygens_on_Si": 0.91, "share_of_its_oxygens_on_Hf": 0.09}}, "Si_O_Si_bridges": 37, "oxygens_on_one_Si": 22, "O_O_bonds": 0}, "structure_from_the_learned_potentials": {"cell_angstrom": [10.5, 10.5, 30.0], "elements": "Si O Si Si Si O O Si O O Si O O O O O Si O Si O O O O Si O Si Si O O O O Si O O O Si Si Si O O O Si Si Si Si O Si O O O O O O Si O O Si O O O O O O O O O Si O O Si O O Hf Hf O O O O Hf O Hf O O O O O O O Hf O O O O Hf Hf O O O Hf Hf O O Hf Hf O O O Hf O O O O O O O Hf Hf O Hf O O O O O O O O Hf O Hf O Hf Hf O O Hf O Hf O Hf O Hf Hf O O Sr Sr O O O O Pr O Pr O O O O Pr Pr Pr Pr O", "tags": "0001010000011000011101010110001101000011101101101010110000110100111010112122212111221112112122221221222122112211222122111122111212112112212211111111111111111111111", "positions_angstrom": [[4.517, 4.554, 6.487], [3.075, 4.313, 7.18], [4.161, 9.939, 6.504], [8.491, 7.398, 12.625], [8.043, 7.101, 6.569], [4.429, 0.719, 10.477], [4.951, 3.144, 5.83], [3.866, 0.668, 8.984], [1.1, 3.578, 8.847], [8.564, 9.489, 8.935], [5.426, 1.963, 6.847], [9.069, 10.304, 11.288], [10.404, 3.89, 16.999], [9.339, 2.092, 8.575], [1.422, 2.11, 6.739], [8.844, 5.83, 5.973], [1.598, 0.598, 7.32], [9.375, 8.607, 13.291], [5.629, 8.003, 13.188], [8.224, 7.848, 11.075], [9.036, 8.365, 6.631], [5.457, 4.584, 11.99], [6.899, 2.22, 7.413], [10.297, 5.255, 13.931], [2.257, 0.732, 8.798], [4.664, 5.793, 11.239], [9.261, 8.932, 10.341], [7.51, 6.721, 8.067], [4.508, 1.939, 8.201], [8.569, 0.456, 6.678], [4.836, 7.967, 14.658], [1.345, 0.025, 14.575], [5.689, 4.797, 7.593], [3.078, 5.491, 11.065], [2.621, 10.382, 6.284], [6.006, 6.187, 8.366], [9.541, 4.578, 6.688], [8.461, 1.982, 7.194], [4.659, 7.187, 12.153], [5.575, 6.078, 9.914], [0.237, 8.382, 10.438], [9.264, 9.726, 7.468], [5.081, 3.522, 13.203], [3.948, 9.231, 15.386], [1.624, 3.633, 7.294], [0.276, 10.017, 15.651], [8.944, 3.727, 16.223], [5.227, 0.574, 6.032], [7.038, 7.157, 13.334], [0.638, 4.596, 6.429], [6.085, 2.24, 13.2], [5.017, 7.252, 7.645], [1.78, 1.476, 15.14], [9.487, 10.2, 12.889], [9.304, 4.631, 8.322], [4.519, 5.859, 5.496], [5.155, 7.275, 6.018], [0.322, 10.137, 7.513], [9.504, 6.132, 12.767], [5.932, 9.515, 12.797], [6.736, 7.377, 5.635], [3.549, 4.965, 16.957], [4.384, 8.617, 5.597], [4.37, 9.854, 8.143], [2.606, 9.437, 14.389], [10.059, 3.449, 10.779], [8.594, 7.978, 17.128], [8.979, 3.137, 6.172], [3.425, 8.627, 16.811], [10.008, 3.449, 9.207], [5.106, 4.296, 14.629], [8.818, 2.123, 15.946], [3.651, 3.034, 22.984], [1.913, 6.567, 20.41], [8.894, 1.624, 22.499], [3.653, 1.662, 24.459], [1.904, 4.152, 22.682], [3.627, 0.226, 20.468], [0.152, 3.038, 22.98], [7.145, 2.773, 20.786], [5.343, 1.451, 20.303], [1.701, 5.338, 18.736], [5.4, 1.624, 22.498], [3.649, 6.922, 24.429], [1.905, 2.75, 18.72], [0.041, 8.006, 20.749], [7.111, 0.296, 20.534], [1.906, 9.409, 22.67], [5.438, 6.667, 20.322], [5.348, 2.83, 18.793], [7.152, 4.483, 24.503], [0.152, 5.509, 20.701], [3.648, 4.48, 24.504], [0.155, 8.292, 22.95], [5.4, 5.63, 24.068], [8.9, 4.149, 22.688], [10.222, 8.149, 17.41], [3.657, 9.718, 24.488], [8.904, 0.368, 24.076], [0.268, 9.267, 19.218], [5.399, 4.15, 22.692], [0.154, 4.483, 24.497], [7.154, 8.289, 22.954], [3.683, 4.154, 18.803], [0.151, 6.922, 24.422], [5.397, 6.877, 22.476], [3.63, 2.768, 20.786], [8.814, 6.555, 20.406], [5.409, 9.407, 22.673], [1.904, 6.882, 22.472], [1.814, 10.497, 18.645], [8.921, 5.133, 18.953], [7.149, 1.664, 24.46], [0.156, 9.72, 24.488], [0.153, 1.663, 24.449], [8.936, 1.294, 20.421], [3.656, 8.29, 22.952], [7.149, 6.923, 24.431], [7.187, 4.002, 19.115], [5.379, 8.021, 18.809], [9.031, 10.297, 18.916], [8.037, 6.853, 16.169], [8.896, 6.879, 22.473], [7.158, 9.719, 24.494], [7.102, 5.46, 20.65], [3.686, 5.496, 20.346], [0.258, 0.267, 20.66], [1.903, 5.63, 24.061], [8.242, 7.654, 18.735], [7.149, 3.036, 22.985], [0.216, 2.785, 20.831], [7.032, 9.365, 19.092], [8.901, 5.63, 24.063], [3.688, 8.034, 20.774], [7.102, 8.065, 20.833], [5.406, 0.368, 24.077], [1.907, 1.626, 22.497], [0.125, 4.055, 19.198], [8.904, 9.407, 22.671], [1.907, 0.368, 24.074], [5.367, 0.038, 18.681], [1.968, 1.445, 20.35], [3.7, 9.264, 19.004], [0.833, 6.244, 14.723], [7.517, 4.108, 16.947], [2.6, 3.693, 15.038], [1.568, 7.47, 12.152], [4.828, 0.039, 15.505], [0.838, 4.229, 13.228], [3.545, 3.054, 12.912], [5.619, 5.328, 18.628], [5.931, 5.798, 16.226], [1.956, 7.957, 18.929], [1.686, 6.84, 16.806], [9.004, 2.57, 18.886], [8.324, 0.546, 13.563], [9.142, 4.538, 14.815], [7.655, 9.345, 16.958], [1.852, 3.412, 11.371], [6.501, 0.763, 11.548], [6.976, 0.712, 15.386], [0.249, 1.337, 17.027], [0.572, 0.087, 13.096]]}, "structure_after_r2SCAN": {"cell_angstrom": [10.5, 10.5, 30.0], "elements": "Si O Si Si Si O O Si O O Si O O O O O Si O Si O O O O Si O Si Si O O O O Si O O O Si Si Si O O O Si Si Si Si O Si O O O O O O Si O O Si O O O O O O O O O Si O O Si O O Hf Hf O O O O Hf O Hf O O O O O O O Hf O O O O Hf Hf O O O Hf Hf O O Hf Hf O O O Hf O O O O O O O Hf Hf O Hf O O O O O O O O Hf O Hf O Hf Hf O O Hf O Hf O Hf O Hf Hf O O Sr Sr O O O O Pr O Pr O O O O Pr Pr Pr Pr O", "tags": "0001010000011000011101010110001101000011101101101010110000110100111010112122212111221112112122221221222122112211222122111122111212112112212211111111111111111111111", "positions_angstrom": [[4.517, 4.554, 6.487], [3.075, 4.313, 7.18], [4.161, 9.939, 6.504], [8.336, 7.545, 12.624], [8.043, 7.101, 6.569], [4.417, 0.729, 10.471], [4.951, 3.144, 5.83], [3.866, 0.668, 8.984], [1.1, 3.578, 8.847], [8.564, 9.489, 8.935], [5.426, 1.963, 6.847], [8.913, 10.423, 11.274], [10.163, 4.223, 16.909], [9.339, 2.092, 8.575], [1.422, 2.11, 6.739], [8.844, 5.83, 5.973], [1.598, 0.598, 7.32], [9.15, 8.783, 13.326], [5.5, 8.148, 13.151], [8.09, 7.976, 11.07], [9.036, 8.365, 6.631], [5.362, 4.722, 11.992], [6.899, 2.22, 7.413], [10.177, 5.48, 13.866], [2.257, 0.732, 8.798], [4.589, 5.919, 11.211], [9.175, 9.023, 10.382], [7.51, 6.721, 8.067], [4.508, 1.939, 8.201], [8.569, 0.456, 6.678], [4.646, 8.149, 14.595], [1.176, 0.248, 14.555], [5.689, 4.797, 7.593], [3.009, 5.625, 11.003], [2.621, 10.382, 6.284], [6.006, 6.187, 8.366], [9.541, 4.578, 6.688], [8.461, 1.982, 7.194], [4.543, 7.331, 12.1], [5.543, 6.136, 9.904], [0.155, 8.515, 10.549], [9.264, 9.726, 7.468], [4.964, 3.676, 13.205], [3.782, 9.462, 15.29], [1.624, 3.633, 7.294], [0.137, 10.273, 15.668], [8.712, 4.03, 16.129], [5.227, 0.574, 6.032], [6.877, 7.265, 13.315], [0.638, 4.596, 6.429], [5.979, 2.407, 13.231], [5.017, 7.252, 7.645], [1.618, 1.721, 15.064], [9.321, 10.354, 12.883], [9.304, 4.631, 8.322], [4.519, 5.859, 5.496], [5.155, 7.275, 6.018], [0.322, 10.137, 7.513], [9.389, 6.319, 12.69], [5.843, 9.644, 12.771], [6.736, 7.377, 5.635], [3.292, 5.366, 16.844], [4.384, 8.617, 5.597], [4.37, 9.854, 8.143], [2.428, 9.647, 14.307], [10.006, 3.476, 10.771], [8.338, 8.282, 17.023], [8.979, 3.137, 6.172], [3.222, 8.901, 16.714], [10.008, 3.449, 9.207], [4.944, 4.484, 14.609], [8.593, 2.421, 15.9], [3.383, 3.452, 22.85], [1.641, 6.973, 20.286], [8.626, 2.042, 22.365], [3.385, 2.08, 24.325], [1.636, 4.57, 22.548], [3.368, 0.633, 20.334], [-0.116, 3.456, 22.846], [6.872, 3.169, 20.659], [5.092, 1.845, 20.17], [1.437, 5.731, 18.625], [5.131, 2.042, 22.364], [3.381, 7.34, 24.296], [1.647, 3.129, 18.575], [-0.225, 8.405, 20.614], [6.862, 0.691, 20.396], [1.638, 9.827, 22.536], [5.188, 7.069, 20.199], [5.082, 3.221, 18.665], [6.883, 4.901, 24.369], [-0.109, 5.903, 20.587], [3.38, 4.898, 24.371], [-0.114, 8.71, 22.817], [5.131, 6.048, 23.934], [8.632, 4.567, 22.554], [9.957, 8.401, 17.348], [3.389, 10.136, 24.355], [8.636, 0.786, 23.942], [0.014, 9.647, 19.072], [5.131, 4.568, 22.559], [-0.115, 4.901, 24.363], [6.886, 8.707, 22.821], [3.427, 4.557, 18.699], [-0.118, 7.34, 24.288], [5.129, 7.295, 22.342], [3.359, 3.185, 20.646], [8.555, 6.948, 20.285], [5.14, 9.825, 22.54], [1.635, 7.3, 22.338], [1.546, 10.9, 18.508], [8.663, 5.523, 18.84], [6.88, 2.082, 24.326], [-0.113, 10.138, 24.355], [-0.115, 2.081, 24.316], [8.685, 1.67, 20.292], [3.387, 8.708, 22.818], [6.88, 7.341, 24.297], [6.936, 4.394, 19.007], [5.123, 8.418, 18.691], [8.788, 10.685, 18.767], [7.776, 7.169, 16.061], [8.627, 7.297, 22.339], [6.89, 10.137, 24.36], [6.844, 5.857, 20.536], [3.427, 5.915, 20.215], [0.008, 0.65, 20.524], [1.635, 6.048, 23.927], [7.928, 8.008, 18.617], [6.88, 3.454, 22.852], [-0.036, 3.179, 20.702], [6.777, 9.754, 18.96], [8.633, 6.048, 23.929], [3.434, 8.446, 20.65], [6.84, 8.477, 20.707], [5.138, 0.786, 23.944], [1.639, 2.044, 22.363], [-0.138, 4.446, 19.084], [8.636, 9.825, 22.537], [1.639, 0.786, 23.941], [5.12, 0.434, 18.559], [1.709, 1.84, 20.22], [3.452, 9.652, 18.889], [0.697, 6.505, 14.633], [7.29, 4.442, 16.837], [2.471, 3.942, 14.995], [1.58, 7.754, 12.219], [4.652, 0.264, 15.383], [0.732, 4.441, 13.21], [3.442, 3.189, 12.901], [5.367, 5.715, 18.508], [5.69, 6.083, 16.131], [1.709, 8.365, 18.818], [1.478, 7.196, 16.711], [8.746, 2.956, 18.781], [8.18, 0.754, 13.511], [8.971, 4.796, 14.712], [7.432, 9.674, 16.827], [1.784, 3.642, 11.374], [6.452, 0.912, 11.58], [6.815, 0.983, 15.307], [0.095, 1.725, 16.934], [0.398, 0.238, 13.081]]}, "notes_on_the_results": {"known_limit": "Where our DFT code holds a lanthanide's 4f shell in the core, it uses pslibrary's PAW files with an added f projector. That projector was set by agreement with VASP, so a repeat in VASP isn't wholly independent. "}, "run_times": ["melt and quench of 2 cells with the learned potential PET-MAD, 64 runs (163 atoms): 2,326 to 5,967 s each on 4 vCPUs (AMD EPYC, Intel Xeon).", "r²SCAN relaxation in our DFT code, 128 runs (163 atoms): 181 to 1,067 s each on 16 vCPUs (AMD EPYC, Intel Xeon).", "HSE06 single point in our DFT code, 4 runs (163 atoms): 485 to 1,467 s each on 16 vCPUs (AMD EPYC, Intel Xeon)."]}